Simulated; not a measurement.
{"formula": "Tl4UO5", "space_group": "I4/m", "property": "relaxed structure and formation energy", "method": {"name": "r²SCAN", "program": "dft", "known_error": "On compounds of Pa to Cm in our tests, with or without rVV10, it missed over 50 measured formation enthalpies by 0.07 to 0.08 eV per atom and 147 volumes by 2.2% on average. Its competing phases and elements may have used any of our builds. Put on one zero, their energies agreed within 0.13 meV per atom in nine of ten, but about one magnetic run in fifty ended in another state."}, "notes": ["A learned potential took the relaxation's first steps, and DFT finished it. No distortion of lower symmetry was looked for, except any that an order of spins or orbitals brings, so the crystal may be unstable against one.", "The values with spin–orbit coupling rest on a further run, with no atom moved. All the others leave it out. With Pa to Cm we haven't tested the coupling's effect on the formation energy against measurement, and it can differ much between functionals and between programs.", "The hull is built from a list of measured and predicted phases of these elements, in the same method. Most of those were relaxed by a learned potential and then loosely by DFT, which in a few left the potential's cell as it was.", "In our tests the cohesive energies of Th to Cm missed by up to 1 eV per atom.", "Without spin–orbit coupling, which lowers free atoms of Tl, Pb, Bi and Po, the cohesive energy is too high.", "A label such as O1 counts that element's sites, in the structure's order.", "The formation energy is relative to hcp Tl, α-U and O₂ molecules.", "Our list of phases has no other structure of this formula, so none was compared.", "Uranium has no stable isotope, so this crystal is radioactive.", "Where empty 5f levels set the gap, that in r²SCAN can be far narrower than a hybrid functional's, and we haven't tested it against measurement.", "With spin–orbit coupling a gap in r²SCAN is usually too narrow, so it needn't be nearer the real one than the gap without."], "values": {"formation_energy_eV_per_atom": -1.818, "energy_above_hull_meV_per_atom": 0, "cohesive_energy_eV_per_atom": 4.62, "band_gap_eV": 1.44, "gap_is_direct": false, "least_direct_gap_eV": 1.51, "density_g_per_cm3": 9.59, "volume_Å3_per_atom": 19.67, "magnetic_order": "none", "formation_energy_with_spin_orbit_eV_per_atom": -1.783, "band_gap_with_spin_orbit_eV": 1.2, "least_direct_gap_with_spin_orbit_eV": 1.37, "dimensions_of_bonding": 3, "is_polar": false, "nearest_neighbours_Å": {"U–O": 2.05, "Tl–O": 2.5}, "neighbours": {"Tl": "3 O (1 at 2.50 and 2 at 2.63 Å) [TlO₃, with angles of 84 and 113°; 1 more O at 3.04 Å]", "U": "6 O (4 at 2.05 and 2 at 2.19 Å) [UO₆ octahedron]", "O1": "2 U at 2.19 Å (180° apart)", "O2": "1 U at 2.05 Å and 3 Tl (1 at 2.50 and 2 at 2.63 Å)"}, "shortest_distances_of_other_pairs_Å": {"Tl–Tl": 3.63, "Tl–U": 3.74}, "lowest_mixture_of_other_formulas": [{"formula": "Tl6UO6", "space_group": "R-3", "share_of_atoms": 0.65, "formation_energy_eV_per_atom": -1.559, "structure_is_by_analogy": true}, {"formula": "Tl2UO4", "space_group": "Cmce", "share_of_atoms": 0.35, "formation_energy_eV_per_atom": -2.272, "structure_is_from": "our own calculations"}], "energy_above_that_mixture_meV_per_atom": -9}, "structure": {"cell": {"a": 9.481, "c": 4.376}, "sites": [["Tl", "8h", 0.1939, 0.4053, 0], ["U", "2a", 0, 0, 0], ["O", "2b", 0, 0, 0.5], ["O", "8h", 0.1441, 0.8387, 0]], "relaxed_in": "r²SCAN", "before_relaxation": {"source": "a guess, made by putting other elements into another crystal's structure, and relaxing or resizing it with learned potentials", "space_group": "I4/m", "cell": {"a": 9.601, "c": 4.313}, "sites": [["Tl", "8h", 0.1919, 0.4012, 0], ["U", "2a", 0, 0, 0], ["O", "2b", 0, 0, 0.5], ["O", "8h", 0.144, 0.8416, 0]]}}, "notes_on_the_results": {"notes": ["Through its 3 O, Tl shares edges with 2 Tl, and corners with 2 Tl (Tl–O–Tl 113°) and 3 U. Through its 6 O, U shares corners with 12 Tl and 2 U (U–O–U 180°).", "The relaxed crystal is itself among the listed phases, one built by analogy with a form of Tl₄US₅.", "No moments survive from a start with parallel spins.", "The band gap is indirect, from the zone-boundary point k = (0.5, 0.5, 0) to a point near k = (0, 0, 0.6). The least direct gap lies at the zone-boundary point k = (0.5, 0.5, 0). Here k is in the reciprocal axes of the conventional cell."]}, "run_times": {"relaxation_and_ground_state": ["The learned potential PET-OMat, first guess at the structure, which DFT may not use (10 atoms): 7 s on 4 vCPUs (Intel Xeon).", "r²SCAN single point, 3 runs (10 atoms): from 8 s (45 k-points) to 20 s (192 k-points) on 4 vCPUs (Intel Xeon), summing to 45 s.", "r²SCAN relaxation (10 atoms, 48 k-points, 7 steps): 42 s on 4 vCPUs (Intel Xeon).", "r²SCAN single point with band energies, 2 runs (10 atoms, 48 k-points): 10 s (bands at 31 k-points) and 23 s (bands at 62 k-points) on 4 vCPUs (Intel Xeon).", "r²SCAN+SOC single point with band energies, 2 runs (10 atoms, 45 k-points): 4 s (bands at 11 k-points) and 14 s (with a search for the band edges over many further k-points) on 16 vCPUs.", "Together these used 13 vCPU-minutes."]}}